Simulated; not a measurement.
{"formula": "BiGa2AlO6", "space_group": "C2/c", "property": "Bader charges", "method": {"name": "r²SCAN, with Bader's analysis of the density", "program": "our DFT code", "known_error": "In our tests on over 100 crystals, our DFT code's and VASP's mean charges of an element differed by 0.01 e in the median, and by about 0.3 e at most, in perchlorates, where our DFT code's match a calculation with all the electrons."}, "notes": ["Sites are numbered by element in the order of the structure's list, and are given only where an element's atoms differ by 0.05 e or more.", "A Bader charge is not an oxidation state: in a salt it's usually smaller, and in an alloy it also counts how the atoms share the space.", "Our own script averages the atoms' charges, and gives any maximum of the density on a bond between two like atoms of a non-metal or metalloid to those atoms.", "The values leave out spin–orbit coupling.", "The remaining notes are on the crystal's structure and ground state.", "With spin–orbit coupling a gap in r²SCAN is usually too narrow, so it needn't be nearer the real one than the gap without."], "values": {"mean_charges_e": {"Bi": 2.02, "Ga": 1.96, "Al": 2.57, "O": -1.42}, "charges_of_unlike_sites_e": {"O1": -1.47, "O2": -1.48, "O3": -1.3}, "mean_basin_volumes_Å3": {"Bi": 17.9, "Ga": 9.5, "Al": 3.5, "O": 15.8}}, "structure": {"cell": {"a": 11.132, "b": 8.834, "c": 6.272, "beta": 118.82}, "sites": [["Bi", "4e", 0, 0.2172, 0.25], ["Ga", "8f", 0.2034, 0.4414, 0.1716], ["Al", "4e", 0, 0.8258, 0.25], ["O", "8f", 0.0979, 0.2777, 0.0137], ["O", "8f", 0.112, 0.0778, 0.6749], ["O", "8f", 0.1553, 0.417, 0.4237]], "relaxed_in": "r²SCAN", "starting_structure": "a calculated one from the Alexandria database"}, "ground_state": {"method": "r²SCAN", "program": "our DFT code", "energy_above_hull_meV_per_atom": 117, "magnetic_order": "none"}, "notes_on_the_results": {"notes": ["The remaining notes are on the crystal's structure and ground state.", "Without spin–orbit coupling, a wide gap in r²SCAN of an oxide of Bi is typically within about 10% of the measured edge of absorption."]}, "run_times": {"this_property": ["Our DFT code, r²SCAN single point with Bader charges (20 atoms, 144 k-points): 10 s on 16 vCPUs (AMD EPYC)."]}}